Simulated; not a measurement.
{"formula": "TiTaPd6", "space_group": "P4/mmm", "property": "relaxed structure and formation energy", "method": {"name": "r²SCAN", "program": "dft", "known_error": "On alloys and other crystals with few anions or none in our tests, it missed measured formation enthalpies by 0.05 eV per atom and volumes by 1.5% on average. Its competing phases and elements may have used any of our builds. Put on one zero, their energies agreed within 0.13 meV per atom in nine of ten, but about one magnetic run in fifty ended in another state."}, "notes": ["A learned potential took the relaxation's first steps, and DFT finished it. No distortion of lower symmetry was looked for, except any that an order of spins or orbitals brings, so the crystal may be unstable against one.", "The values with spin–orbit coupling rest on a further run, with no atom moved and the spins started along c. All the others leave it out.", "The hull is built from a list of measured and predicted phases of these elements, in the same method. Most of those were relaxed by a learned potential and then loosely by DFT, which in a few left the potential's cell as it was.", "In our tests the cohesive energies of 22 transition metals missed by 0.4 eV per atom on average, and a compound carries its elements' errors in proportion.", "The states at the Fermi level are averaged over about 0.1 eV.", "A label such as Pd1 counts that element's sites, in the structure's order.", "The formation energy is relative to ω-Ti (lower in r²SCAN than its usual form), bcc Ta and fcc Pd (ferromagnetic in r²SCAN, unlike the real metal; the moments lower that metal by about 10 meV per Pd atom).", "Our list of phases has no other structure of this formula, so none was compared.", "r²SCAN can give a metal moments that are too large, or that the real one lacks, and can choose the wrong order."], "caution": "Some of these results are doubtful; see the notes after them.", "structure": {"cell": {"a": 5.551, "c": 3.912}, "sites": [["Ti", "1a", 0, 0, 0], ["Ta", "1c", 0.5, 0.5, 0], ["Pd", "2f", 0, 0.5, 0], ["Pd", "4k", 0.2514, 0.2514, 0.5]], "relaxed_in": "r²SCAN", "before_relaxation": {"source": "a calculated one from the Alexandria database", "space_group": "P4/mmm", "cell": {"a": 5.587, "c": 3.956}, "sites": [["Ti", "1a", 0, 0, 0], ["Ta", "1c", 0.5, 0.5, 0], ["Pd", "2f", 0, 0.5, 0], ["Pd", "4k", 0.2507, 0.2507, 0.5]]}}, "values": {"formation_energy_eV_per_atom": -0.496, "energy_above_hull_meV_per_atom": 73, "cohesive_energy_eV_per_atom": 5.15, "band_gap_eV": 0.0, "states_at_fermi_level_per_eV_per_atom": 0.74, "unenhanced_sommerfeld_coefficient_mJ_per_K2_per_mol_of_atoms": 1.73, "density_g_per_cm3": 11.95, "volume_Å3_per_atom": 15.07, "magnetic_order": "antiferromagnetic", "kind_of_order_is_decided_in_this_method": false, "net_moment_μB_per_formula_unit": 0.0, "formation_energy_with_spin_orbit_eV_per_atom": -0.497, "band_gap_with_spin_orbit_eV": 0.0, "states_at_fermi_level_with_spin_orbit_per_eV_per_atom": 0.75, "dimensions_of_bonding": 3, "is_polar": false, "nearest_neighbours_Å": {"Pd–Pd": 2.76, "Ta–Pd": 2.76, "Ti–Pd": 2.78}, "neighbours": {"Ti": "12 Pd at 2.78 Å [cuboctahedron]", "Ta": "12 Pd (8 at 2.76 and 4 at 2.78 Å) [cuboctahedron]", "Pd1": "8 Pd at 2.77 Å, 2 Ti at 2.78 Å and 2 Ta at 2.78 Å [cuboctahedron]", "Pd2": "8 Pd (2 at 2.76, 4 at 2.77 and 2 at 2.79 Å), 2 Ta at 2.76 Å and 2 Ti at 2.78 Å [cuboctahedron]"}, "shortest_distances_of_other_pairs_Å": {"Ti–Ti": 3.91, "Ta–Ta": 3.91, "Ti–Ta": 3.92}, "lowest_mixture_of_other_formulas": [{"formula": "TaPd3", "space_group": "I4/mmm", "share_of_atoms": 0.5, "formation_energy_eV_per_atom": -0.481, "structure_is_from": "the Materials Project"}, {"formula": "TiPd3", "space_group": "P6_3/mmc", "share_of_atoms": 0.5, "formation_energy_eV_per_atom": -0.658, "structure_is_from": "the Materials Project"}], "energy_above_that_mixture_meV_per_atom": 73}, "notes_on_the_results": {"notes": ["The magnetic order is undecided, since the lowest states are too close to rank with confidence."]}, "run_times": {"relaxation_and_ground_state": ["The learned potential PET-MAD, first guess at the structure, which DFT may not use (8 atoms): 11 s on 4 vCPUs (AMD EPYC).", "r²SCAN single point, 10 runs: from 9 s (8 atoms, 300 k-points, light settings) to 43 s (8 atoms, 896 k-points, spin-polarised) on 4 vCPUs (AMD EPYC), summing to 3.9 min.", "r²SCAN single point, 4 runs (16 atoms, spin-polarised): from 18 s (192 k-points, light settings) to 27 s (448 k-points) on 16 vCPUs (AMD EPYC), summing to 90 s.", "r²SCAN relaxation, 3 runs (spin-polarised): from 14 s (8 atoms, 300 k-points, 5 steps) to 44 s (16 atoms, 180 k-points, 6 steps) on 16 vCPUs (AMD EPYC), summing to 77 s.", "r²SCAN single point with band energies (16 atoms, 448 k-points, bands at 118 k-points, spin-polarised): 37 s on 16 vCPUs (AMD EPYC).", "r²SCAN single point with density of states (16 atoms, 108 k-points, 864-point k-mesh for the density of states, spin-polarised): 23 s on 16 vCPUs (AMD EPYC).", "r²SCAN+SOC single point with density of states (16 atoms, 108 k-points, 864-point k-mesh for the density of states): 60 s on 16 vCPUs (AMD EPYC).", "Together these used 93 vCPU-minutes."]}}